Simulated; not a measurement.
{"material": "amorphous Si₀.₈Be₀.₂O₁.₈ on GaN", "family": "amorphous insulators on GaN and silicon carbide", "design": {"channel": "GaN", "host": "Si", "guest": "Be", "share": 0.2, "nitrogen": 0}, "what": "one cell of amorphous Si₀.₈Be₀.₂O₁.₈", "formula": "Be9O81Si36", "method": "Quenched from the melt with the learned potential PET-MAD, which also gave the vibrations, and relaxed with its cell in r²SCAN (our DFT code). The gap with vibrations is from one snapshot, so its difference from the gap at rest is noisy. A gap is at Γ. It passes over one filled level for every 20 anions, and up to as many empty ones that are spread over fewer than ten atoms. The optical permittivity is from r²SCAN in VASP.", "check_against_measurements": {"summary": "Barriers for holes were compared with 18 photoemission values from three groups, mostly of simple oxides on GaN. A change of insulator within one group's values was 0.63 eV off, against 1.03 eV for predicting no change, but among the metal oxides alone it was hardly better than predicting no change. Barriers for electrons failed the same check (1.6 eV off, no better than no change), and oxynitrides, the interface's own dipole and the other properties are unchecked.", "properties": {"barrier for holes": {"bar": "missed, with an error in a change of 0.63 eV, where 0.5 was allowed and predicting no change gives 1.03", "least_change_taken_as_resolved": "0.65 eV"}}, "failed": {"barrier for electrons": "an error in a change of 1.63 eV, against a bar of 0.50 and 1.60 for predicting no change"}}, "known_limit": "Against 12 measured cases on GaN and SiC, ten of this method's conduction edges were within about 0.8 eV, as often high as low. MgO's was about 3 eV too low, and that of an oxide of Al and Ti 1.5 eV too high. So a change in the barrier for electrons between insulators was no better than predicting none.", "caveats": ["By our own rule, a cell is partly crystallised if its cations' strongest Bragg peak is over half a perfect crystal's. Glassy ones have 0.15 to 0.4 of it, and some lie between.", "The hybrid's gaps of these glasses can miss those of real films by about 2 eV either way. Silica's is 9.9 eV against a measured 8.9 (Afanas'ev and Stesmans, 2000), and MgO's barriers on GaN are 2.3 eV for holes and 0.1 for electrons, against a measured 1.2 and 2.8 (Supardan and colleagues, 2019)."], "quench_ps": 13.8, "partly_crystallised": false, "density_g_cm3": 2.387, "optical_permittivity_zz": 2.28, "gap_ev": {"r2scan": 5.435, "hse06": 6.59, "dielectric_dependent_pbe0": 9.314, "dielectric_dependent_pbe0_with_vibrations": 9.089}, "cations": {"Be": {"anions_around": 3.0, "median_bond_angstrom": 1.56}, "Si": {"anions_around": 4.0, "median_bond_angstrom": 1.62}}, "largest_force_left_ev_angstrom": 0.035, "structure_from_learned_potential": {"lattice_angstrom": [[11.858, 0.0, 0.0], [0.0, 11.858, 0.0], [0.0, 0.0, 11.858]], "sites_fractional": [["Si", 0.0382, 0.0134, 0.0766], ["O", 0.2715, 0.9816, 0.3349], ["Si", 0.7973, 0.7442, 0.3966], ["O", 0.169, 0.9619, 0.7584], ["O", 0.3545, 0.7461, 0.182], ["O", 0.5691, 0.983, 0.9521], ["Be", 0.1409, 0.629, 0.2022], ["O", 0.2034, 0.7678, 0.6266], ["O", 0.4718, 0.6775, 0.882], ["O", 0.7849, 0.0256, 0.9018], ["Si", 0.649, 0.2659, 0.1547], ["Si", 0.4065, 0.2395, 0.1784], ["O", 0.3236, 0.1333, 0.1846], ["O", 0.648, 0.5731, 0.634], ["Si", 0.8978, 0.8739, 0.6131], ["Si", 0.7732, 0.6975, 0.9412], ["Si", 0.9714, 0.0809, 0.4882], ["O", 0.6154, 0.808, 0.6246], ["O", 0.6771, 0.0234, 0.3005], ["O", 0.3672, 0.3386, 0.2622], ["Si", 0.657, 0.9383, 0.6393], ["Si", 0.878, 0.208, 0.1127], ["O", 0.6745, 0.6025, 0.9502], ["Si", 0.6772, 0.9097, 0.231], ["O", 0.2928, 0.4388, 0.9664], ["O", 0.137, 0.7446, 0.1264], ["O", 0.2907, 0.7675, 0.9656], ["O", 0.5807, 0.0004, 0.7304], ["O", 0.2235, 0.5469, 0.1552], ["O", 0.9775, 0.8888, 0.0917], ["O", 0.2724, 0.6169, 0.8021], ["Si", 0.2637, 0.7957, 0.0941], ["O", 0.7355, 0.9201, 0.1021], ["O", 0.3294, 0.268, 0.7177], ["O", 0.7081, 0.8153, 0.9114], ["Si", 0.1911, 0.2968, 0.736], ["O", 0.2758, 0.9291, 0.1141], ["O", 0.4834, 0.515, 0.0417], ["O", 0.1192, 0.5555, 0.9562], ["O", 0.9526, 0.2712, 0.2114], ["O", 0.9642, 0.7914, 0.6941], ["Si", 0.708, 0.332, 0.3873], ["Si", 0.7142, 0.0788, 0.4199], ["O", 0.835, 0.6174, 0.3478], ["O", 0.875, 0.3631, 0.6446], ["Si", 0.6182, 0.31, 0.8962], ["Si", 0.1012, 0.5126, 0.4183], ["Si", 0.1548, 0.5482, 0.8239], ["O", 0.0078, 0.4346, 0.4747], ["Be", 0.6493, 0.4549, 0.5818], ["Be", 0.3222, 0.1631, 0.7951], ["Si", 0.1006, 0.0559, 0.832], ["O", 0.788, 0.1668, 0.7161], ["O", 0.4101, 0.4921, 0.4194], ["O", 0.8929, 0.3153, 0.0257], ["O", 0.5544, 0.7096, 0.0922], ["O", 0.6823, 0.6852, 0.4513], ["O", 0.7506, 0.1755, 0.1454], ["Be", 0.8543, 0.8443, 0.0961], ["O", 0.114, 0.0194, 0.964], ["O", 0.5896, 0.1818, 0.8632], ["Si", 0.4875, 0.7434, 0.2044], ["Be", 0.8465, 0.0887, 0.8027], ["O", 0.1809, 0.1764, 0.8162], ["O", 0.4085, 0.2903, 0.0529], ["O", 0.0593, 0.5884, 0.3051], ["Be", 0.2907, 0.271, 0.5827], ["Be", 0.0368, 0.7797, 0.0338], ["O", 0.4768, 0.6697, 0.5326], ["Si", 0.5307, 0.0614, 0.8437], ["Si", 0.4176, 0.6265, 0.4185], ["O", 0.8514, 0.068, 0.4207], ["O", 0.6564, 0.0033, 0.5184], ["O", 0.8652, 0.8052, 0.4945], ["O", 0.1139, 0.0466, 0.1851], ["Si", 0.1882, 0.4781, 0.0461], ["O", 0.6384, 0.3242, 0.0326], ["Si", 0.1902, 0.9607, 0.4429], ["O", 0.0367, 0.7732, 0.9079], ["Si", 0.2474, 0.0246, 0.2071], ["Si", 0.3324, 0.3838, 0.386], ["O", 0.662, 0.3361, 0.6192], ["O", 0.163, 0.2878, 0.6059], ["O", 0.1199, 0.6115, 0.5095], ["O", 0.5507, 0.8617, 0.2354], ["O", 0.8548, 0.6631, 0.8386], ["Si", 0.4232, 0.4065, 0.9836], ["O", 0.1353, 0.8337, 0.4323], ["Si", 0.5447, 0.6238, 0.9859], ["Be", 0.9326, 0.5654, 0.2679], ["O", 0.9764, 0.081, 0.798], ["Si", 0.6045, 0.6838, 0.5743], ["O", 0.9326, 0.0945, 0.0691], ["Si", 0.3462, 0.7232, 0.8487], ["O", 0.2642, 0.9628, 0.5623], ["O", 0.6641, 0.206, 0.4188], ["O", 0.7268, 0.3514, 0.8266], ["O", 0.0533, 0.6063, 0.7562], ["Si", 0.2491, 0.8853, 0.6798], ["O", 0.8466, 0.7244, 0.0547], ["O", 0.158, 0.4147, 0.7903], ["Si", 0.7631, 0.298, 0.7025], ["O", 0.3511, 0.2867, 0.4756], ["O", 0.4977, 0.66, 0.3117], ["O", 0.5365, 0.2017, 0.1979], ["O", 0.6644, 0.4558, 0.4414], ["Si", 0.9787, 0.7104, 0.8038], ["O", 0.7874, 0.9222, 0.6761], ["O", 0.6835, 0.3553, 0.2539], ["O", 0.3974, 0.074, 0.8343], ["Be", 0.7211, 0.5638, 0.402], ["O", 0.2981, 0.6918, 0.4198], ["O", 0.3489, 0.8302, 0.7602], ["Si", 0.9287, 0.3342, 0.5223], ["O", 0.838, 0.3338, 0.4193], ["O", 0.104, 0.3767, 0.0826], ["O", 0.5008, 0.3813, 0.8739], ["O", 0.7701, 0.8224, 0.2887], ["Si", 0.9731, 0.3781, 0.122], ["O", 0.9731, 0.9809, 0.5814], ["Si", 0.1899, 0.7263, 0.4984], ["Si", 0.6995, 0.9428, 0.9587], ["O", 0.2056, 0.4364, 0.3815], ["O", 0.978, 0.2082, 0.5284], ["O", 0.0909, 0.0533, 0.4264], ["O", 0.9238, 0.4947, 0.1661]]}, "structure_after_r2scan": {"lattice_angstrom": [[12.128, -0.058, 0.304], [-0.058, 11.7, 0.198], [0.304, 0.198, 11.721]], "sites_fractional": [["Si", 0.0299, 0.0046, 0.0834], ["O", 0.2633, 0.9759, 0.3245], ["Si", 0.7992, 0.7439, 0.4012], ["O", 0.1703, 0.9624, 0.7573], ["O", 0.3554, 0.7639, 0.1798], ["O", 0.5789, 0.9854, 0.9619], ["Be", 0.1493, 0.6386, 0.1963], ["O", 0.1963, 0.7653, 0.629], ["O", 0.4715, 0.6823, 0.8657], ["O", 0.7931, 0.032, 0.9032], ["Si", 0.6461, 0.2677, 0.1545], ["Si", 0.4078, 0.2437, 0.1787], ["O", 0.3127, 0.1473, 0.1893], ["O", 0.6242, 0.5629, 0.6384], ["Si", 0.8936, 0.869, 0.6162], ["Si", 0.7684, 0.6948, 0.9437], ["Si", 0.9665, 0.0833, 0.484], ["O", 0.6049, 0.8009, 0.6355], ["O", 0.6802, 0.0223, 0.3036], ["O", 0.3761, 0.3507, 0.2566], ["Si", 0.6557, 0.929, 0.6483], ["Si", 0.877, 0.2051, 0.1161], ["O", 0.6652, 0.6046, 0.9412], ["Si", 0.68, 0.9097, 0.233], ["O", 0.2935, 0.4319, 0.966], ["O", 0.1476, 0.7574, 0.1204], ["O", 0.3004, 0.7785, 0.9574], ["O", 0.5851, 0.9997, 0.7392], ["O", 0.2281, 0.5541, 0.1481], ["O", 0.9718, 0.8754, 0.0998], ["O", 0.272, 0.6205, 0.8029], ["Si", 0.273, 0.8113, 0.086], ["O", 0.7406, 0.9191, 0.1027], ["O", 0.3323, 0.2615, 0.714], ["O", 0.7161, 0.8192, 0.9096], ["Si", 0.1974, 0.29, 0.74], ["O", 0.2831, 0.9475, 0.098], ["O", 0.4724, 0.5226, 0.0356], ["O", 0.1189, 0.544, 0.9591], ["O", 0.946, 0.2574, 0.2203], ["O", 0.9651, 0.7885, 0.6943], ["Si", 0.7054, 0.332, 0.3865], ["Si", 0.7176, 0.0755, 0.4218], ["O", 0.8394, 0.6166, 0.3555], ["O", 0.8684, 0.3734, 0.6316], ["Si", 0.6203, 0.3172, 0.8958], ["Si", 0.1062, 0.5149, 0.4116], ["Si", 0.1574, 0.5458, 0.8244], ["O", 0.004, 0.437, 0.4551], ["Be", 0.6354, 0.446, 0.5861], ["Be", 0.3296, 0.1603, 0.8043], ["Si", 0.1025, 0.0543, 0.8345], ["O", 0.7995, 0.171, 0.716], ["O", 0.4029, 0.494, 0.4263], ["O", 0.909, 0.3165, 0.0313], ["O", 0.5437, 0.7213, 0.0766], ["O", 0.6834, 0.6833, 0.458], ["O", 0.7474, 0.1794, 0.1408], ["Be", 0.8491, 0.8301, 0.1026], ["O", 0.1039, 0.0034, 0.9654], ["O", 0.5943, 0.1869, 0.8661], ["Si", 0.4853, 0.7512, 0.197], ["Be", 0.8585, 0.0974, 0.8042], ["O", 0.1877, 0.1726, 0.8308], ["O", 0.4164, 0.2894, 0.0483], ["O", 0.0665, 0.5989, 0.3022], ["Be", 0.289, 0.2584, 0.5803], ["Be", 0.0502, 0.7864, 0.0317], ["O", 0.4741, 0.6761, 0.5266], ["Si", 0.5371, 0.0638, 0.8531], ["Si", 0.4145, 0.6303, 0.4177], ["O", 0.852, 0.0694, 0.4165], ["O", 0.6621, 0.9948, 0.5239], ["O", 0.8657, 0.804, 0.4959], ["O", 0.1101, 0.0401, 0.1825], ["Si", 0.1917, 0.4738, 0.0501], ["O", 0.6372, 0.3327, 0.0323], ["Si", 0.1815, 0.959, 0.4368], ["O", 0.036, 0.7676, 0.9088], ["Si", 0.2426, 0.0306, 0.1989], ["Si", 0.3322, 0.3863, 0.383], ["O", 0.6595, 0.3274, 0.626], ["O", 0.1643, 0.2702, 0.6133], ["O", 0.1233, 0.6036, 0.5115], ["O", 0.5557, 0.8624, 0.2339], ["O", 0.8578, 0.6567, 0.8463], ["Si", 0.4234, 0.41, 0.9784], ["O", 0.1278, 0.8298, 0.4347], ["Si", 0.5377, 0.6314, 0.9745], ["Be", 0.9407, 0.5642, 0.2784], ["O", 0.986, 0.0911, 0.7985], ["Si", 0.5938, 0.6799, 0.5781], ["O", 0.9275, 0.0867, 0.0783], ["Si", 0.3483, 0.7278, 0.8386], ["O", 0.2555, 0.9637, 0.5516], ["O", 0.6664, 0.2028, 0.424], ["O", 0.7319, 0.3574, 0.8253], ["O", 0.0567, 0.6022, 0.76], ["Si", 0.2445, 0.8852, 0.6726], ["O", 0.8251, 0.7126, 0.0637], ["O", 0.1691, 0.4134, 0.7859], ["Si", 0.7647, 0.3008, 0.7011], ["O", 0.3451, 0.2799, 0.4679], ["O", 0.4913, 0.66, 0.3027], ["O", 0.5328, 0.2004, 0.199], ["O", 0.6593, 0.4532, 0.444], ["Si", 0.9798, 0.7052, 0.8068], ["O", 0.7808, 0.9045, 0.6826], ["O", 0.6779, 0.3553, 0.2535], ["O", 0.4064, 0.0765, 0.8493], ["Be", 0.7233, 0.562, 0.4088], ["O", 0.2986, 0.6983, 0.4217], ["O", 0.3484, 0.834, 0.7429], ["Si", 0.9218, 0.3386, 0.5093], ["O", 0.8331, 0.3407, 0.4102], ["O", 0.1122, 0.3703, 0.1031], ["O", 0.5077, 0.3896, 0.8691], ["O", 0.771, 0.8221, 0.2904], ["Si", 0.9802, 0.3708, 0.1355], ["O", 0.9606, 0.9851, 0.5846], ["Si", 0.1872, 0.7241, 0.5005], ["Si", 0.7071, 0.9454, 0.9607], ["O", 0.208, 0.4371, 0.3752], ["O", 0.9742, 0.2136, 0.5172], ["O", 0.0852, 0.0524, 0.4219], ["O", 0.9329, 0.4869, 0.1826]]}, "run_times": ["r²SCAN and HSE06 on the channel's crystal in our DFT code (4 atoms): 11 s on 16 vCPUs (Intel Xeon).", "melt, quench and vibrations of the glass with PET-MAD, 6 runs (126 atoms): 2,245 to 2,468 s each on 4 vCPUs (AMD EPYC).", "r²SCAN relaxation of the glass in our DFT code, 6 runs (126 atoms): 110 to 371 s each on 16 vCPUs (AMD EPYC).", "levels of the glass in our DFT code, once with HSE06 and twice with dielectric-dependent PBE0, 6 runs (126 atoms): 200 to 376 s each on 16 vCPUs (AMD EPYC, Intel Xeon).", "melt and quench of the insulator on the channel with PET-MAD, 10 runs (303 atoms): 784 to 2,208 s each on 16 vCPUs (AMD EPYC, Intel Xeon).", "r²SCAN relaxation of the stack in our DFT code, 10 runs (393 atoms): 309 to 665 s each on 16 vCPUs (AMD EPYC, Intel Xeon)."]}